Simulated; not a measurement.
{"formula": "Al", "space_group": "Fm-3m", "property": "the elastic constants, and the bulk, shear and Young's moduli", "method": {"name": "small strains, starting from the crystal as relaxed in BEEF-vdW", "program": "VASP 6.6.1", "run_in": "BEEF-vdW", "as_run": ["VASP strained the relaxed crystal, in BEEF-vdW."], "in_general": "The cell is strained slightly along each independent direction, its atoms are relaxed, and the elastic constants are read from the stresses, in the ground state's own method and magnetic order. The moduli are Hill's means for a dense polycrystal at 0 K. They say how a perfect crystal gives at first, and nothing of when it yields or breaks. Our DFT code, VASP or ABINIT gives the forces and stresses, and our own scripts fit the constants to them. Outside our DFT code they also relax the atoms, and they correct VASP's stress for its cutoff."}, "notes": ["VASP strained the relaxed crystal, in BEEF-vdW."], "structure": {"cell": {"a": 4.022}, "sites": [["Al", "4a", 0, 0, 0]], "relaxed_in": "BEEF-vdW", "starting_structure": "a measured one from the Crystallography Open Database"}, "values": {"bulk_modulus_in_GPa": 83, "shear_modulus_in_GPa": 34, "Young's_modulus_in_GPa": 89}, "notes_on_the_results": {"notes": ["Elastic constants in GPa (atoms relaxed under strains of about 2%): C₁₁ = 123, C₁₂ = 63.8, C₄₄ = 37.1.", "A polycrystal, by Hill's mean: bulk modulus 83.4 GPa, shear modulus 33.8 GPa, Young's modulus 89.5 GPa, Poisson's ratio 0.32."]}, "run_times": {"this_calculation": ["The learned potential PET-OMat, finite-difference Hessian to precondition DFT's relaxation, 2 runs (1 atom): 1 s each on 4 vCPUs (AMD EPYC).", "VASP, BEEF-vdW relaxation in a fixed cell for the elastic constants, 2 runs (1 atom, 29×29×29 k-mesh, 1 step): 73 to 80 s each on 16 vCPUs (AMD EPYC).", "Together these used 41 vCPU-minutes."]}}